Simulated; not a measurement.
{"formula": "CsTlPuSe3", "space_group": "P2_1/m", "property": "orbital make-up of the electronic states", "method": {"name": "r²SCAN+rVV10, with Löwdin's projections of the states", "program": "our DFT code", "known_error": "In our tests on 61 crystals, our DFT code and VASP agreed within 0.05 eV on a centre and 1 point on a share nine times in ten, but another choice of orbitals often changes a share by 10 to 60% of itself, and typically moves a centre by 0.1 eV, or by 0.3 for an early metal's d and 0.7 for a metal's p."}, "notes": ["Our DFT code projects the states on free atoms' orbitals, made orthogonal by Löwdin's method, and our own script averages over energy, so counts and shares are approximate.", "A shell's centre is the mean energy of the middle 80% of its filled states, over all its element's atoms, and its marks are the means around their 10% and 90% points. Its count includes its share of the bonds, so a formally empty shell has one too.", "Energies are from the valence-band top, and states are counted down to −12 eV, or −17 for Cs 5p, Tl 6s, Tl 6p, Pu 6d and Se 4p. A shell may have gaps between its marks, so its centre is a mean and needn't be a level. Weight in a distant band can pull a mark far out, and the centre too.", "In reality the 5f states of Pu are much changed by spin–orbit coupling and by correlation, which are left out, so their figures are only a rough guide.", "The shares of the highest filled and the lowest empty state are means over any states that are degenerate with them. Those within 0.3 eV can differ, since a flatter band nearby can outweigh that state.", "The rest of the states lies in shells that aren't named, such as most elements' outer s, or in no orbital, as between the atoms. Most metals' empty p shells aren't projected on, so their neighbours' counts and shares take in part of that weight.", "The empty d shell of Cs isn't projected on, so the other atoms' shares take in part of that weight.", "The d shell of Pu is wide enough to take in part of the neighbours' states, so its weight in the filled states can be too high.", "These states are calculated without spin–orbit coupling, which would split Cs 5p, Se 4p and Tl 6p, and could mix or swap the make-up of the band edges.", "The remaining notes are on the crystal's structure and ground state.", "A partly filled 5f shell has several states in r²SCAN, and a calculation can end in one that is up to 0.1 eV per atom above the lowest, with another gap and another ranking of the magnetic orders.", "r²SCAN puts the filled 5f levels of plutonium too high and the empty ones too low, so the real gap may be much wider than r²SCAN's. The ground state leaves out spin–orbit coupling, which may narrow or close its gap.", "r²SCAN+rVV10 can choose the wrong magnetic order, or give one to a crystal that really has none."], "caution": "The crystal's structure or ground state is in some doubt; see the notes after the results.", "structure": {"cell": {"a": 8.907, "b": 4.319, "c": 10.327, "beta": 96.81}, "sites": [["Cs", "2e", 0.089, 0.25, 0.1851], ["Tl", "2e", 0.7484, 0.25, 0.5075], ["Pu", "2e", 0.4142, 0.25, 0.8286], ["Se", "2e", 0.15, 0.25, 0.6681], ["Se", "2e", 0.4766, 0.25, 0.3098], ["Se", "2e", 0.6871, 0.25, 0.014]], "relaxed_in": "r²SCAN+rVV10", "starting_structure": "a calculated one from the Alexandria database"}, "values": {"filled_shells": {"Cs 5p": {"electrons_per_atom": 5.9, "centre_eV": -8.4, "lower_mark_eV": -8.7, "upper_mark_eV": -8.2}, "Tl 6s": {"electrons_per_atom": 1.8, "centre_eV": -4.08, "lower_mark_eV": -5.2, "upper_mark_eV": -0.4}, "Tl 6p": {"electrons_per_atom": 1.1, "centre_eV": null, "lower_mark_eV": null, "upper_mark_eV": -0.7}, "Pu 6d": {"electrons_per_atom": 2.3, "centre_eV": null, "lower_mark_eV": null, "upper_mark_eV": -1.0}, "Pu 5f": {"electrons_per_atom": 5.1, "centre_eV": -1.36, "lower_mark_eV": -2.1, "upper_mark_eV": -0.4}, "Se 4p": {"electrons_per_atom": 4.5, "centre_eV": -1.74, "lower_mark_eV": -3.3, "upper_mark_eV": -0.6}}, "shares_within_0.3_eV_of_the_valence_band_top_percent": {"Se 4p": 48, "Pu 5f": 31, "Tl 6s": 11, "Pu 6d": 4, "Tl 6p": 3, "the rest": 3}, "shares_within_0.3_eV_of_the_conduction_band_bottom_percent": {"Pu 5f": 82, "Se 4p": 12, "Pu 6d": 2, "Tl 6p": 1, "Tl 6s": 1, "the rest": 2}, "shares_of_the_highest_filled_state_percent": {"Pu 5f": 41, "Se 4p": 41, "Tl 6s": 11, "Pu 6d": 3, "Tl 6p": 2, "the rest": 2}, "shares_of_the_lowest_empty_state_percent": {"Pu 5f": 89, "Se 4p": 7, "Pu 6d": 1, "Tl 6p": 1, "the rest": 1}}, "ground_state": {"method": "r²SCAN+rVV10", "program": "our DFT code", "energy_above_hull_meV_per_atom": 26, "magnetic_order": "antiferromagnetic"}, "notes_on_the_results": {"notes": ["Part of Tl 6p lies far down, among the s bands, which pull its lower mark down to −11.7 eV, and can pull its centre too, which comes out at −3.09 eV, so neither is given as a value.", "Part of Pu 6d lies far down, among the s bands, which pull its lower mark down to −12.1 eV, and can pull its centre too, which comes out at −3.95 eV, so neither is given as a value.", "The highest energy at which Cs 5p holds most of the states is −8.15 eV, and the next band begins 3.00 eV above that.", "The remaining notes are on the crystal's structure and ground state.", "The ground state's moments on plutonium are the spins alone, without the orbital moments that spin–orbit coupling brings. The real moments on plutonium, and their order, may be quite different, or they may vanish."]}, "run_times": {"this_property": ["Our DFT code, r²SCAN+rVV10 single point with density of states (24 atoms, 84 k-points, 273-point k-mesh for the density of states, spin-polarised): 7.3 min on 16 vCPUs (Intel Xeon)."]}}